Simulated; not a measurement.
{"series": "On β-ZrF₄(100), one Zr atom takes one Br after another", "what_changes": "their number", "about": "These values are gathered from the members' own records, and the series may have further members that aren't given here. A pair of members is compared in the methods that have both. The methods disagree on it if two put it in opposite orders, each by more than any stated margin, and it's otherwise too close to tell if one is within that margin. Signs are counted likewise. A percentage is null where the mean size is within the margin. Agreement between methods doesn't show that they're right.", "quantities": [{"quantity": "the energy to take up the last ligand from its acid, in eV", "methods_and_checks": ["A model of a step in thermal atomic layer etching. Materials and reagents are varied systematically, so this pair needn't be a known or workable etch. Each value is the energy of its equation's right side less the left, so a large positive one is a very unfavourable step. What isn't in square brackets is a gas. Each gas is the one written molecule, though some would condense or form dimers, as those of Al and Ga do strongly. Plane-wave PAW DFT, with no zero-point terms. Learned potentials proposed the structures, r²SCAN+rVV10 converged them, and any other method is a single point on those. RPBE has no dispersion term, so can put a state that dispersion binds, as it does a large adsorbed molecule, far too high. This sort missed our check against the temperatures at which chlorosilanes and TiCl₄ begin to etch fluoride powders, which tests only an order. Over 17 cases, the energy of an atom's whole removal from one flat face in r²SCAN+rVV10 put 28 of 38 like pairs (74%) in the measured order, where the mark was 75% and chance gives 50%. Those cases rest on seven slabs, and no other ligand or sort of surface was tested. With two or more ligands on the atom, one search alone can miss a far lower form. "], "members": [{"member": "1", "note": "[surface] + HBr → [Zr with 1 Br] + HF.", "r²SCAN+rVV10": 0.24, "HSE06-D3(BJ)": 0.14, "rev-vdW-DF2": 0.28, "RPBE": 0.42, "ωB97M-V": 0.28}, {"member": "2", "note": "[Zr with 1 Br] + HBr → [Zr with 2 Br] + HF.", "r²SCAN+rVV10": 0.35, "HSE06-D3(BJ)": 0.23, "rev-vdW-DF2": 0.43, "RPBE": 0.72, "ωB97M-V": 0.33}, {"member": "3", "note": "[Zr with 2 Br] + HBr → [Zr with 3 Br] + HF. By a learned potential, the surface with 3 Br on its Zr atom and 3 F fewer is metastable by about 0.6 eV.", "r²SCAN+rVV10": 0.64, "HSE06-D3(BJ)": 0.48, "rev-vdW-DF2": 0.66, "RPBE": 0.91, "ωB97M-V": 0.64}, {"member": "4", "note": "[Zr with 3 Br] + HBr → [Zr with 4 Br] + HF. By a learned potential, the surface with 4 Br on its Zr atom and 4 F fewer is metastable by about 0.8 eV.", "r²SCAN+rVV10": 0.96, "HSE06-D3(BJ)": 0.83, "rev-vdW-DF2": 0.95, "RPBE": 1.2, "ωB97M-V": 1.0}], "agreement": {"margin": 0.03, "all methods but RPBE": {"on_each_member's_sign": {"agree": 4, "disagree": 0}, "on_each_pair's_order": {"agree": 6, "disagree": 0}}, "all methods": {"on_each_member's_sign": {"agree": 4, "disagree": 0}, "on_each_pair's_order": {"agree": 6, "disagree": 0}}, "HSE06-D3(BJ) against r²SCAN+rVV10": {"on_each_member's_sign": {"agree": 4, "disagree": 0}, "on_each_pair's_order": {"agree": 6, "disagree": 0}, "mean_difference": -0.128, "mean_absolute_difference_as_percent_of_the_mean_size": 23.3, "mean_absolute_difference_in_changes_between_members_as_percent_of_their_mean_size": 7.8}, "rev-vdW-DF2 against r²SCAN+rVV10": {"on_each_member's_sign": {"agree": 4, "disagree": 0}, "on_each_pair's_order": {"agree": 6, "disagree": 0}, "mean_difference": 0.0325, "mean_absolute_difference_as_percent_of_the_mean_size": 6.8, "mean_absolute_difference_in_changes_between_members_as_percent_of_their_mean_size": 11.8}, "ωB97M-V against r²SCAN+rVV10": {"on_each_member's_sign": {"agree": 4, "disagree": 0}, "on_each_pair's_order": {"agree": 6, "disagree": 0}, "mean_difference": 0.015, "mean_absolute_difference_as_percent_of_the_mean_size": 4.6, "mean_absolute_difference_in_changes_between_members_as_percent_of_their_mean_size": 9.0}, "RPBE against r²SCAN+rVV10": {"on_each_member's_sign": {"agree": 4, "disagree": 0}, "on_each_pair's_order": {"agree": 6, "disagree": 0}, "mean_difference": 0.265, "mean_absolute_difference_as_percent_of_the_mean_size": 48.4, "mean_absolute_difference_in_changes_between_members_as_percent_of_their_mean_size": 24.5}}}, {"quantity": "the energy for the atom to leave with its ligands, in eV", "methods_and_checks": ["A model of a step in thermal atomic layer etching. Materials and reagents are varied systematically, so this pair needn't be a known or workable etch. Each value is the energy of its equation's right side less the left, so a large positive one is a very unfavourable step. What isn't in square brackets is a gas. Each gas is the one written molecule, though some would condense or form dimers, as those of Al and Ga do strongly. Plane-wave PAW DFT, with no zero-point terms. Learned potentials proposed the structures, r²SCAN+rVV10 converged them, and any other method is a single point on those. RPBE has no dispersion term, so can put a state that dispersion binds, as it does a large adsorbed molecule, far too high. This sort missed our check against the temperatures at which chlorosilanes and TiCl₄ begin to etch fluoride powders, which tests only an order. Over 17 cases, the energy of an atom's whole removal from one flat face in r²SCAN+rVV10 put 28 of 38 like pairs (74%) in the measured order, where the mark was 75% and chance gives 50%. Those cases rest on seven slabs, and no other ligand or sort of surface was tested. With two or more ligands on the atom, one search alone can miss a far lower form. "], "members": [{"member": "1", "note": "[Zr with 1 Br] → [vacancy] + ZrF₃Br.", "r²SCAN+rVV10": 3.39, "HSE06-D3(BJ)": 3.09, "rev-vdW-DF2": 2.52, "RPBE": 0.46, "ωB97M-V": 3.43}, {"member": "2", "note": "[Zr with 2 Br] → [vacancy] + ZrF₂Br₂.", "r²SCAN+rVV10": 3.22, "HSE06-D3(BJ)": 2.97, "rev-vdW-DF2": 2.31, "RPBE": -0.02, "ωB97M-V": 3.32}, {"member": "3", "note": "[Zr with 3 Br] → [vacancy] + ZrFBr₃. By a learned potential, the surface with 3 Br on its Zr atom and 3 F fewer is metastable by about 0.6 eV.", "r²SCAN+rVV10": 2.75, "HSE06-D3(BJ)": 2.59, "rev-vdW-DF2": 1.86, "RPBE": -0.7, "ωB97M-V": 2.89}, {"member": "4", "note": "[Zr with 4 Br] → [vacancy] + ZrBr₄. By a learned potential, the surface with 4 Br on its Zr atom and 4 F fewer is metastable by about 0.8 eV.", "r²SCAN+rVV10": 1.95, "HSE06-D3(BJ)": 1.82, "rev-vdW-DF2": 1.1, "RPBE": -1.67, "ωB97M-V": 2.09}], "agreement": {"margin": 0.03, "all methods but RPBE": {"on_each_member's_sign": {"agree": 4, "disagree": 0}, "on_each_pair's_order": {"agree": 6, "disagree": 0}}, "all methods": {"on_each_member's_sign": {"agree": 1, "disagree": 2, "too_close_to_tell": 1}, "on_each_pair's_order": {"agree": 6, "disagree": 0}}, "HSE06-D3(BJ) against r²SCAN+rVV10": {"on_each_member's_sign": {"agree": 4, "disagree": 0}, "on_each_pair's_order": {"agree": 6, "disagree": 0}, "mean_difference": -0.21, "mean_absolute_difference_as_percent_of_the_mean_size": 7.4, "mean_absolute_difference_in_changes_between_members_as_percent_of_their_mean_size": 12.5}, "rev-vdW-DF2 against r²SCAN+rVV10": {"on_each_member's_sign": {"agree": 4, "disagree": 0}, "on_each_pair's_order": {"agree": 6, "disagree": 0}, "mean_difference": -0.88, "mean_absolute_difference_as_percent_of_the_mean_size": 31.1, "mean_absolute_difference_in_changes_between_members_as_percent_of_their_mean_size": 4.2}, "ωB97M-V against r²SCAN+rVV10": {"on_each_member's_sign": {"agree": 4, "disagree": 0}, "on_each_pair's_order": {"agree": 6, "disagree": 0}, "mean_difference": 0.105, "mean_absolute_difference_as_percent_of_the_mean_size": 3.7, "mean_absolute_difference_in_changes_between_members_as_percent_of_their_mean_size": 7.1}, "RPBE against r²SCAN+rVV10": {"on_each_member's_sign": {"agree": 1, "disagree": 2, "too_close_to_tell": 1}, "on_each_pair's_order": {"agree": 6, "disagree": 0}, "mean_difference": -3.31, "mean_absolute_difference_as_percent_of_the_mean_size": 117.1, "mean_absolute_difference_in_changes_between_members_as_percent_of_their_mean_size": 47.6}}}, {"quantity": "the energy of the whole removal from this site, in eV", "methods_and_checks": ["A model of a step in thermal atomic layer etching. Materials and reagents are varied systematically, so this pair needn't be a known or workable etch. Each value is the energy of its equation's right side less the left, so a large positive one is a very unfavourable step. What isn't in square brackets is a gas. Each gas is the one written molecule, though some would condense or form dimers, as those of Al and Ga do strongly. Plane-wave PAW DFT, with no zero-point terms. Learned potentials proposed the structures, r²SCAN+rVV10 converged them, and any other method is a single point on those. RPBE has no dispersion term, so can put a state that dispersion binds, as it does a large adsorbed molecule, far too high. This sort missed our check against the temperatures at which chlorosilanes and TiCl₄ begin to etch fluoride powders, which tests only an order. Over 17 cases, the energy of an atom's whole removal from one flat face in r²SCAN+rVV10 put 28 of 38 like pairs (74%) in the measured order, where the mark was 75% and chance gives 50%. Those cases rest on seven slabs, and no other ligand or sort of surface was tested. With two or more ligands on the atom, one search alone can miss a far lower form. "], "members": [{"member": "1", "note": "[surface] + HBr → [vacancy] + ZrF₃Br + HF.", "r²SCAN+rVV10": 3.63, "HSE06-D3(BJ)": 3.22, "rev-vdW-DF2": 2.79, "RPBE": 0.88, "ωB97M-V": 3.7}, {"member": "2", "note": "[surface] + 2 HBr → [vacancy] + ZrF₂Br₂ + 2 HF.", "r²SCAN+rVV10": 3.81, "HSE06-D3(BJ)": 3.34, "rev-vdW-DF2": 3.02, "RPBE": 1.12, "ωB97M-V": 3.92}, {"member": "3", "note": "[surface] + 3 HBr → [vacancy] + ZrFBr₃ + 3 HF.", "r²SCAN+rVV10": 3.98, "HSE06-D3(BJ)": 3.43, "rev-vdW-DF2": 3.22, "RPBE": 1.35, "ωB97M-V": 4.13}, {"member": "4", "note": "[surface] + 4 HBr → [vacancy] + ZrBr₄ + 4 HF.", "r²SCAN+rVV10": 4.14, "HSE06-D3(BJ)": 3.5, "rev-vdW-DF2": 3.41, "RPBE": 1.58, "ωB97M-V": 4.34}], "agreement": {"margin": 0.03, "all methods but RPBE": {"on_each_member's_sign": {"agree": 4, "disagree": 0}, "on_each_pair's_order": {"agree": 6, "disagree": 0}}, "all methods": {"on_each_member's_sign": {"agree": 4, "disagree": 0}, "on_each_pair's_order": {"agree": 6, "disagree": 0}}, "HSE06-D3(BJ) against r²SCAN+rVV10": {"on_each_member's_sign": {"agree": 4, "disagree": 0}, "on_each_pair's_order": {"agree": 6, "disagree": 0}, "mean_difference": -0.517, "mean_absolute_difference_as_percent_of_the_mean_size": 13.3, "mean_absolute_difference_in_changes_between_members_as_percent_of_their_mean_size": 45.3}, "rev-vdW-DF2 against r²SCAN+rVV10": {"on_each_member's_sign": {"agree": 4, "disagree": 0}, "on_each_pair's_order": {"agree": 6, "disagree": 0}, "mean_difference": -0.78, "mean_absolute_difference_as_percent_of_the_mean_size": 20.1, "mean_absolute_difference_in_changes_between_members_as_percent_of_their_mean_size": 21.2}, "ωB97M-V against r²SCAN+rVV10": {"on_each_member's_sign": {"agree": 4, "disagree": 0}, "on_each_pair's_order": {"agree": 6, "disagree": 0}, "mean_difference": 0.133, "mean_absolute_difference_as_percent_of_the_mean_size": 3.4, "mean_absolute_difference_in_changes_between_members_as_percent_of_their_mean_size": 25.3}, "RPBE against r²SCAN+rVV10": {"on_each_member's_sign": {"agree": 4, "disagree": 0}, "on_each_pair's_order": {"agree": 6, "disagree": 0}, "mean_difference": -2.66, "mean_absolute_difference_as_percent_of_the_mean_size": 68.3, "mean_absolute_difference_in_changes_between_members_as_percent_of_their_mean_size": 37.1}}}, {"quantity": "the energy of the whole removal from the bulk crystal, in eV", "methods_and_checks": ["A model of a step in thermal atomic layer etching. Materials and reagents are varied systematically, so this pair needn't be a known or workable etch. Each value is the energy of its equation's right side less the left, so a large positive one is a very unfavourable step. What isn't in square brackets is a gas. Each gas is the one written molecule, though some would condense or form dimers, as those of Al and Ga do strongly. Plane-wave PAW DFT, with no zero-point terms. Learned potentials proposed the structures, r²SCAN+rVV10 converged them, and any other method is a single point on those. RPBE has no dispersion term, so can put a state that dispersion binds, as it does a large adsorbed molecule, far too high. This sort missed our check against the temperatures at which chlorosilanes and TiCl₄ begin to etch fluoride powders, which tests only an order. Over 17 cases, the energy of an atom's whole removal from one flat face in r²SCAN+rVV10 put 28 of 38 like pairs (74%) in the measured order, where the mark was 75% and chance gives 50%. Those cases rest on seven slabs, and no other ligand or sort of surface was tested. With two or more ligands on the atom, one search alone can miss a far lower form. "], "members": [{"member": "1", "note": "[Zr's share of the crystal] + HBr → ZrF₃Br + HF.", "r²SCAN+rVV10": 2.77, "HSE06-D3(BJ)": 2.41, "rev-vdW-DF2": 2.12, "RPBE": 0.61, "ωB97M-V": 2.83}, {"member": "2", "note": "[Zr's share of the crystal] + 2 HBr → ZrF₂Br₂ + 2 HF.", "r²SCAN+rVV10": 2.95, "HSE06-D3(BJ)": 2.52, "rev-vdW-DF2": 2.34, "RPBE": 0.84, "ωB97M-V": 3.05}, {"member": "3", "note": "[Zr's share of the crystal] + 3 HBr → ZrFBr₃ + 3 HF.", "r²SCAN+rVV10": 3.12, "HSE06-D3(BJ)": 2.62, "rev-vdW-DF2": 2.55, "RPBE": 1.08, "ωB97M-V": 3.26}, {"member": "4", "note": "[Zr's share of the crystal] + 4 HBr → ZrBr₄ + 4 HF.", "r²SCAN+rVV10": 3.28, "HSE06-D3(BJ)": 2.69, "rev-vdW-DF2": 2.74, "RPBE": 1.31, "ωB97M-V": 3.47}], "agreement": {"margin": 0.03, "all methods but RPBE": {"on_each_member's_sign": {"agree": 4, "disagree": 0}, "on_each_pair's_order": {"agree": 6, "disagree": 0}}, "all methods": {"on_each_member's_sign": {"agree": 4, "disagree": 0}, "on_each_pair's_order": {"agree": 6, "disagree": 0}}, "HSE06-D3(BJ) against r²SCAN+rVV10": {"on_each_member's_sign": {"agree": 4, "disagree": 0}, "on_each_pair's_order": {"agree": 6, "disagree": 0}, "mean_difference": -0.47, "mean_absolute_difference_as_percent_of_the_mean_size": 15.5, "mean_absolute_difference_in_changes_between_members_as_percent_of_their_mean_size": 44.7}, "rev-vdW-DF2 against r²SCAN+rVV10": {"on_each_member's_sign": {"agree": 4, "disagree": 0}, "on_each_pair's_order": {"agree": 6, "disagree": 0}, "mean_difference": -0.593, "mean_absolute_difference_as_percent_of_the_mean_size": 19.6, "mean_absolute_difference_in_changes_between_members_as_percent_of_their_mean_size": 21.8}, "ωB97M-V against r²SCAN+rVV10": {"on_each_member's_sign": {"agree": 4, "disagree": 0}, "on_each_pair's_order": {"agree": 6, "disagree": 0}, "mean_difference": 0.122, "mean_absolute_difference_as_percent_of_the_mean_size": 4.0, "mean_absolute_difference_in_changes_between_members_as_percent_of_their_mean_size": 25.3}, "RPBE against r²SCAN+rVV10": {"on_each_member's_sign": {"agree": 4, "disagree": 0}, "on_each_pair's_order": {"agree": 6, "disagree": 0}, "mean_difference": -2.07, "mean_absolute_difference_as_percent_of_the_mean_size": 68.3, "mean_absolute_difference_in_changes_between_members_as_percent_of_their_mean_size": 37.6}}}, {"quantity": "the energy to take up the last ligand from another reagent, in eV", "methods_and_checks": ["A model of a step in thermal atomic layer etching. Materials and reagents are varied systematically, so this pair needn't be a known or workable etch. Each value is the energy of its equation's right side less the left, so a large positive one is a very unfavourable step. What isn't in square brackets is a gas. Each gas is the one written molecule, though some would condense or form dimers, as those of Al and Ga do strongly. Plane-wave PAW DFT, with no zero-point terms. Learned potentials proposed the structures, r²SCAN+rVV10 converged them, and any other method is a single point on those. RPBE has no dispersion term, so can put a state that dispersion binds, as it does a large adsorbed molecule, far too high. This sort missed our check against the temperatures at which chlorosilanes and TiCl₄ begin to etch fluoride powders, which tests only an order. Over 17 cases, the energy of an atom's whole removal from one flat face in r²SCAN+rVV10 put 28 of 38 like pairs (74%) in the measured order, where the mark was 75% and chance gives 50%. Those cases rest on seven slabs, and no other ligand or sort of surface was tested. With two or more ligands on the atom, one search alone can miss a far lower form. "], "members": [{"member": "1", "note": "[surface] + SiBr₄ → [Zr with 1 Br] + SiFBr₃.", "r²SCAN+rVV10": -0.31, "HSE06-D3(BJ)": -0.27, "rev-vdW-DF2": -0.2, "RPBE": -0.04, "ωB97M-V": -0.26}, {"member": "2", "note": "[Zr with 1 Br] + SiBr₄ → [Zr with 2 Br] + SiFBr₃.", "r²SCAN+rVV10": -0.2, "HSE06-D3(BJ)": -0.18, "rev-vdW-DF2": -0.05, "RPBE": 0.26, "ωB97M-V": -0.21}, {"member": "3", "note": "[Zr with 2 Br] + SiBr₄ → [Zr with 3 Br] + SiFBr₃. By a learned potential, the surface with 3 Br on its Zr atom and 3 F fewer is metastable by about 0.6 eV.", "r²SCAN+rVV10": 0.09, "HSE06-D3(BJ)": 0.08, "rev-vdW-DF2": 0.18, "RPBE": 0.45, "ωB97M-V": 0.1}, {"member": "4", "note": "[Zr with 3 Br] + SiBr₄ → [Zr with 4 Br] + SiFBr₃. By a learned potential, the surface with 4 Br on its Zr atom and 4 F fewer is metastable by about 0.8 eV.", "r²SCAN+rVV10": 0.41, "HSE06-D3(BJ)": 0.43, "rev-vdW-DF2": 0.47, "RPBE": 0.74, "ωB97M-V": 0.47}], "agreement": {"margin": 0.03, "all methods but RPBE": {"on_each_member's_sign": {"agree": 4, "disagree": 0}, "on_each_pair's_order": {"agree": 6, "disagree": 0}}, "all methods": {"on_each_member's_sign": {"agree": 3, "disagree": 1}, "on_each_pair's_order": {"agree": 6, "disagree": 0}}, "HSE06-D3(BJ) against r²SCAN+rVV10": {"on_each_member's_sign": {"agree": 4, "disagree": 0}, "on_each_pair's_order": {"agree": 6, "disagree": 0}, "mean_difference": 0.0175, "mean_absolute_difference_as_percent_of_the_mean_size": 8.9, "mean_absolute_difference_in_changes_between_members_as_percent_of_their_mean_size": 6.1}, "rev-vdW-DF2 against r²SCAN+rVV10": {"on_each_member's_sign": {"agree": 4, "disagree": 0}, "on_each_pair's_order": {"agree": 6, "disagree": 0}, "mean_difference": 0.103, "mean_absolute_difference_as_percent_of_the_mean_size": 40.6, "mean_absolute_difference_in_changes_between_members_as_percent_of_their_mean_size": 11.8}, "ωB97M-V against r²SCAN+rVV10": {"on_each_member's_sign": {"agree": 4, "disagree": 0}, "on_each_pair's_order": {"agree": 6, "disagree": 0}, "mean_difference": 0.0275, "mean_absolute_difference_as_percent_of_the_mean_size": 12.9, "mean_absolute_difference_in_changes_between_members_as_percent_of_their_mean_size": 10.2}, "RPBE against r²SCAN+rVV10": {"on_each_member's_sign": {"agree": 3, "disagree": 1}, "on_each_pair's_order": {"agree": 6, "disagree": 0}, "mean_difference": 0.355, "mean_absolute_difference_as_percent_of_the_mean_size": 140.6, "mean_absolute_difference_in_changes_between_members_as_percent_of_their_mean_size": 24.5}}}, {"quantity": "the energy of the whole removal from this site by that reagent, in eV", "methods_and_checks": ["A model of a step in thermal atomic layer etching. Materials and reagents are varied systematically, so this pair needn't be a known or workable etch. Each value is the energy of its equation's right side less the left, so a large positive one is a very unfavourable step. What isn't in square brackets is a gas. Each gas is the one written molecule, though some would condense or form dimers, as those of Al and Ga do strongly. Plane-wave PAW DFT, with no zero-point terms. Learned potentials proposed the structures, r²SCAN+rVV10 converged them, and any other method is a single point on those. RPBE has no dispersion term, so can put a state that dispersion binds, as it does a large adsorbed molecule, far too high. This sort missed our check against the temperatures at which chlorosilanes and TiCl₄ begin to etch fluoride powders, which tests only an order. Over 17 cases, the energy of an atom's whole removal from one flat face in r²SCAN+rVV10 put 28 of 38 like pairs (74%) in the measured order, where the mark was 75% and chance gives 50%. Those cases rest on seven slabs, and no other ligand or sort of surface was tested. With two or more ligands on the atom, one search alone can miss a far lower form. "], "members": [{"member": "1", "note": "[surface] + SiBr₄ → [vacancy] + ZrF₃Br + SiFBr₃.", "r²SCAN+rVV10": 3.08, "HSE06-D3(BJ)": 2.82, "rev-vdW-DF2": 2.31, "RPBE": 0.42, "ωB97M-V": 3.17}, {"member": "2", "note": "[surface] + 2 SiBr₄ → [vacancy] + ZrF₂Br₂ + 2 SiFBr₃.", "r²SCAN+rVV10": 2.71, "HSE06-D3(BJ)": 2.53, "rev-vdW-DF2": 2.06, "RPBE": 0.2, "ωB97M-V": 2.85}, {"member": "3", "note": "[surface] + 3 SiBr₄ → [vacancy] + ZrFBr₃ + 3 SiFBr₃.", "r²SCAN+rVV10": 2.33, "HSE06-D3(BJ)": 2.22, "rev-vdW-DF2": 1.78, "RPBE": -0.02, "ωB97M-V": 2.53}, {"member": "4", "note": "[surface] + 4 SiBr₄ → [vacancy] + ZrBr₄ + 4 SiFBr₃.", "r²SCAN+rVV10": 1.95, "HSE06-D3(BJ)": 1.89, "rev-vdW-DF2": 1.49, "RPBE": -0.25, "ωB97M-V": 2.2}], "agreement": {"margin": 0.03, "all methods but RPBE": {"on_each_member's_sign": {"agree": 4, "disagree": 0}, "on_each_pair's_order": {"agree": 6, "disagree": 0}}, "all methods": {"on_each_member's_sign": {"agree": 2, "disagree": 1, "too_close_to_tell": 1}, "on_each_pair's_order": {"agree": 6, "disagree": 0}}, "HSE06-D3(BJ) against r²SCAN+rVV10": {"on_each_member's_sign": {"agree": 4, "disagree": 0}, "on_each_pair's_order": {"agree": 6, "disagree": 0}, "mean_difference": -0.153, "mean_absolute_difference_as_percent_of_the_mean_size": 6.1, "mean_absolute_difference_in_changes_between_members_as_percent_of_their_mean_size": 17.8}, "rev-vdW-DF2 against r²SCAN+rVV10": {"on_each_member's_sign": {"agree": 4, "disagree": 0}, "on_each_pair's_order": {"agree": 6, "disagree": 0}, "mean_difference": -0.607, "mean_absolute_difference_as_percent_of_the_mean_size": 24.1, "mean_absolute_difference_in_changes_between_members_as_percent_of_their_mean_size": 27.3}, "ωB97M-V against r²SCAN+rVV10": {"on_each_member's_sign": {"agree": 4, "disagree": 0}, "on_each_pair's_order": {"agree": 6, "disagree": 0}, "mean_difference": 0.17, "mean_absolute_difference_as_percent_of_the_mean_size": 6.8, "mean_absolute_difference_in_changes_between_members_as_percent_of_their_mean_size": 14.3}, "RPBE against r²SCAN+rVV10": {"on_each_member's_sign": {"agree": 2, "disagree": 1, "too_close_to_tell": 1}, "on_each_pair's_order": {"agree": 6, "disagree": 0}, "mean_difference": -2.43, "mean_absolute_difference_as_percent_of_the_mean_size": 96.5, "mean_absolute_difference_in_changes_between_members_as_percent_of_their_mean_size": 40.8}}}]}